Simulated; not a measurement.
{"formula": "Sr2Pt3AuSi4", "space_group": "P-4m2", "property": "Mössbauer parameters", "of": {"nucleus": "197Au"}, "method": {"name": "r²SCAN", "program": "dft", "known_error": "Those of linear gold(I) were 11 to 38% too small, and those of square-planar gold(III) up to 1.9 mm/s off, most of all where the measured one is near zero."}, "notes": ["Spin–orbit coupling is left out, which can move the gradients at and beside Pt and Au. In our tests it moved some heavy elements' by next to nothing, and Bi's in Bi₂Se₃ by over half.", "The line was fitted to shifts from −1.47 to +2.45 mm/s, so one outside that range may be further off."], "values": {"sites": {"Au": {"isomer_shift_mm_per_s": null, "quadrupole_splitting_mm_per_s": 0.53, "Vzz_1e21_V_per_m2": 5.04, "asymmetry": 0, "Vzz_axis": "along c"}}}, "structure": {"cell": {"a": 4.336, "c": 9.931}, "sites": [["Sr", "2g", 0, 0.5, 0.2552], ["Pt", "1a", 0, 0, 0], ["Pt", "2g", 0, 0.5, 0.619], ["Au", "1b", 0.5, 0.5, 0], ["Si", "1c", 0.5, 0.5, 0.5], ["Si", "1d", 0, 0, 0.5], ["Si", "2g", 0, 0.5, 0.8671]], "relaxed_in": "r²SCAN", "starting_structure": "a calculated one from the Alexandria database"}, "ground_state": {"method": "r²SCAN", "program": "dft", "energy_above_hull_meV_per_atom": 21, "magnetic_order": "none"}, "notes_on_the_results": {"notes": ["The parameters are for atoms at rest. Velocities are for the γ ray of 77.3 keV. The splitting has the sign of eQVzz, for the ground level's tabulated quadrupole moment Q of +547 mb (Stone, IAEA, INDC(NDS)-0833, 2021).", "At Au the isomer shift comes out as +3.18 mm/s.", "By Löwdin's projections in the DFT code, Au's d orbitals hold 9.54 electrons, and dxy + dx²−y² − (dxz + dyz)/2 − dz² is 0.00, with z along the axis of Vzz. These counts move charge from anions to cations, so they compare only between sites with like neighbours, and to about 0.03 electron. A positive imbalance makes Vzz more positive, but uneven p orbitals, which aren't counted, often outweigh it.", "The isomer shift is against a source in Pt, from the density at the nucleus by a straight line that is fitted to the measured shifts of 12 sites. It misses those by nearly a fifth of their range, so the shift isn't given as a value."]}, "run_times": {"this_property": ["r²SCAN single point with electric field gradients (10 atoms, 2,250 k-points): 2.1 min on 4 vCPUs (Intel Xeon).", "r²SCAN single point with electric field gradients on a coarser k-mesh as a check (10 atoms, 968 k-points): 38 s on 4 vCPUs (Intel Xeon).", "r²SCAN single point (10 atoms, 486 k-points): 29 s on 4 vCPUs (AMD EPYC).", "Together these used 13 vCPU-minutes."]}}